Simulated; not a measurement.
{"material": "amorphous Ge₄₅Te₅₅", "nominal_atomic_percent": {"Ge": 45.0, "Te": 55.0}, "how_its_cells_were_made": "A learned potential (a NEP) cooled 6 melts of about 100 atoms (starting temperature 1200 K) at 0.7 to 6.3 K/ps, under 0.3 GPa, and another, PET-MAD, annealed them. VASP, in r²SCAN+rVV10 without spin, then relaxed each glass's atoms and volume at 0 K. The melts were cooled under a load, which was chosen to bring six trial glasses near their measured densities. So fast a quench leaves more disorder than a real glass has, and the composition may really crystallise or unmix.", "cell": "Number 3 of 6. One cell's values scatter about the glass's.", "atoms_in_the_cell": {"Ge": 45, "Te": 55}, "structure": {"method": "A learned potential's quench, last relaxed in r²SCAN+rVV10 by our DFT code.", "cubic_cell_side_angstrom": 14.515, "positions_angstrom": {"Ge": [[5.4, 9.64, 12.68], [8.51, 3.97, 4.69], [11.65, 5.5, 5.97], [14.5, 1.27, 13.57], [13.39, 11.3, 7.46], [1.34, 4.54, 5.73], [0.83, 7.53, 6.57], [5.37, 9.51, 5.04], [4.0, 7.12, 2.19], [2.61, 12.33, 14.17], [10.16, 10.86, 9.46], [10.27, 8.98, 2.0], [12.74, 0.86, 8.9], [6.45, 13.67, 11.08], [11.08, 0.28, 3.4], [11.53, 6.16, 13.64], [3.18, 6.37, 12.98], [8.43, 12.47, 2.32], [4.88, 3.48, 0.3], [1.67, 9.34, 1.27], [3.47, 14.2, 1.14], [9.17, 3.34, 0.44], [3.49, 10.69, 3.83], [8.1, 5.53, 12.1], [14.02, 12.29, 11.54], [11.03, 3.3, 11.22], [6.74, 2.7, 9.21], [6.26, 5.37, 5.14], [3.92, 2.33, 3.87], [10.09, 1.4, 6.9], [9.19, 10.32, 13.07], [12.17, 13.16, 0.4], [5.76, 2.0, 13.04], [5.57, 14.14, 6.36], [1.37, 7.33, 14.34], [14.09, 4.47, 7.97], [2.65, 1.77, 7.8], [6.05, 11.06, 8.3], [8.03, 9.62, 9.16], [2.12, 11.62, 5.84], [12.59, 5.92, 1.74], [0.07, 3.9, 13.04], [6.38, 6.55, 7.39], [9.74, 9.93, 5.51], [6.86, 0.32, 2.51]], "Te": [[2.31, 4.66, 8.25], [11.4, 9.49, 14.07], [9.39, 12.4, 11.5], [13.61, 7.06, 8.68], [3.67, 5.08, 4.35], [7.52, 10.67, 0.45], [4.72, 11.55, 10.85], [13.99, 0.43, 1.51], [10.63, 12.03, 7.13], [9.13, 3.76, 7.34], [7.29, 13.59, 8.49], [12.65, 1.43, 6.34], [10.73, 2.97, 3.02], [4.25, 9.81, 1.1], [0.64, 5.23, 1.15], [12.78, 8.06, 5.82], [0.45, 11.62, 1.09], [5.96, 5.32, 9.68], [10.15, 0.45, 9.35], [1.91, 8.41, 3.74], [8.78, 7.67, 7.62], [13.07, 4.25, 3.9], [1.8, 14.2, 12.45], [11.74, 3.37, 13.87], [14.26, 12.25, 5.04], [7.28, 11.21, 5.55], [6.57, 3.17, 2.28], [14.25, 7.83, 12.39], [7.77, 8.55, 11.6], [1.53, 1.83, 5.28], [9.75, 14.49, 0.98], [3.7, 8.07, 11.03], [8.77, 0.2, 4.96], [13.68, 3.04, 10.31], [3.33, 13.28, 7.57], [10.62, 5.96, 10.95], [2.62, 4.06, 12.02], [5.18, 2.32, 6.89], [12.42, 10.07, 10.32], [9.69, 6.34, 4.34], [9.06, 6.09, 0.25], [6.39, 7.59, 3.52], [8.22, 2.58, 12.32], [12.9, 8.4, 2.79], [5.89, 14.24, 14.4], [1.43, 9.93, 7.78], [4.52, 13.71, 3.53], [4.68, 1.38, 10.76], [1.54, 9.89, 11.81], [5.47, 6.02, 14.22], [10.73, 11.4, 3.26], [12.42, 14.44, 12.46], [14.46, 13.36, 9.04], [2.67, 2.25, 1.33], [4.56, 8.47, 7.34]]}}, "density": {"method": "The volume that VASP's r²SCAN+rVV10 gave after the learned potential's quench.", "known_error": "It was about 4% under the measured density in 32 chalcogenide glasses and films.", "g_per_cm3": 5.59}, "thermal_conductivity": {"method": "Calculated by the harmonic theory of Allen and Feldman, in r²SCAN+rVV10 without spin, by our plane-wave PAW DFT code. That relaxed the cell's atoms again at its volume, to 0.003 eV/Å, and found its force constants by perturbation theory, at 300 eV and Γ. They were interpolated to 4×4×4 wavevectors. The long-ranged forces of the Born charges are left out in this cell, where the filled and empty levels at that k-point, which may be a defect's, lie within 0.5 eV, and the levels there are smeared by 0.05 eV. A mode's diffusivity sums its couplings to the others by the heat flux, and we gave that sum's delta function a Gaussian's standard deviation of 0.31 meV, which is four spacings of the lower half of the modes. The modes have Bose–Einstein statistics, and the structure is frozen at every temperature. Anharmonicity, the long free paths of sound waves, any electrons' heat and a film's interfaces are left out.", "known_error": "It usually reads low, and it failed its check on changes. For about 35 chalcogenide glasses and films at room temperature, it gave a median of about 0.75 of the measured value, and 0.6 to 1.15 for eight in ten. Most bulk selenides read about 0.7, as did Ge₂Sb₂Te₅, the best-measured film, while one laboratory's films and two Te-rich glasses mostly read high. It followed the changes among bulk Ge–Ga–Se glasses, but among like tellurides it did worse than assuming none. Other temperatures are unchecked, and many such glasses soften or crystallise below 600 K.", "at_300_k_w_per_m_k": 0.175, "along_x_y_and_z_at_300_k_w_per_m_k": [0.183, 0.17, 0.173], "by_temperature_w_per_m_k": {"100 K": 0.163, "150 K": 0.17, "200 K": 0.173, "250 K": 0.174, "300 K": 0.175, "400 K": 0.176, "500 K": 0.176, "600 K": 0.176}}, "notes_on_the_results": {"remarks": ["4 of the 6 melts showed Bragg peaks at first, and ended amorphous only when cooled again, faster."]}, "run_times": ["r²SCAN+rVV10 relaxation, perturbation theory and Allen–Feldman sums in our DFT code (100 atoms): 935 s on 16 vCPUs (AMD EPYC)."]}